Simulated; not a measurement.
{"property": "capture of carriers at a defect's level", "host": "α-quartz SiO₂", "formula": "SiO2", "space_group": "P3_221", "defect": "C on a site of O next to Sn on a site of Si", "symbol": "C_O–Sn_Si", "level": "(0/-1)", "method": "Every value is calculated by DFT, and not measured, in our plane-wave PAW DFT code. Each is under its method's name: the screened hybrid HSE06; DD-r²SCAN, which is r²SCAN with a share of 1/ε∞ = 0.417 of unscreened exact exchange; the middle-range hybrid HISS; or plain r²SCAN, whose gap is too narrow. The cell has 144 sites, on r²SCAN's lattice, with one mean-value k-point and smooth cutoffs centred on 510 eV (HSE06 and HISS) and 540 eV (DD-r²SCAN and r²SCAN). Each charge's start came from a search of many sites, shapes and spins in r²SCAN and HSE06, on an earlier build. HSE06 relaxed those starts. To find two states that a downhill path joins, one charge's structure is then given the other charge and relaxed. Each method relaxed both states at those spins, and followed each along the line through the minima, with closed shells kept unpolarised. Lower electronic states were searched for at both minima's structures, and not at the other points. The points take a looser SCF tolerance than the default, which moved a test's energy by under 0.2 meV. Where the carrier leaves its orbital on the defect, the difference of the two curves is extended as a straight line. Levels have Kumagai and Oba's correction (Phys. Rev. B 89, 195205), and count from that method's own band edges. The ions beyond the cell are added, as a second vibration that a point charge displaces, to the relaxation energies, Huang–Rhys factors, light, barriers and cross-sections. Cross-sections follow Alkauskas, Yan and Van de Walle (Phys. Rev. B 90, 075202), on each method's anharmonic curves. All take HSE06's electron–phonon coupling with the bands within 26 meV of the edge, uncorrected for the cell's charge, and a point charge's Sommerfeld factor at HSE06's harmonic mean mass. That analysis is by our own code. There is no spin–orbit coupling, dispersion term, vibrational entropy or narrowing of the gap by vibrations.", "lab_check": {"result": "This kind missed most of the marks that were set before it was compared with measurements. Only its levels passed. The figures are HSE06's, mostly for Si, Ge and GaN, and no gate oxide or silicon nitride was checked.", "levels": "Passed in HSE06 and DD-r²SCAN, and missed in the other two. 55 of 57 were found, and missed by 0.13 eV on average (10% of the gap), and by up to 0.67. DD-r²SCAN's missed by 0.13, HISS's by 0.18 and r²SCAN's by 0.28. Differences within a host missed by 0.14 eV, which is 90% of their mean size, though those over 0.2 eV had the right sign in 93% of pairs. The only three in oxides (Ga₂O₃ and ZnO) were all about 0.4 eV too shallow (34 to 71% of their depth). HSE06's gaps of GaN and AlN are 8% too narrow, and the other hybrids' 5 to 16% too wide. Oxides' gaps may be further off.", "relaxation_energies": "Missed. 20 were too large by 0.17 eV on average (53% of the measured mean), as an offset and not a factor, and the other hybrids' were larger still. In GaN about 0.07 eV of that comes from how the measured ones are defined. Changes within a host were good to 28%, and those over 0.1 eV had the right sign in 96% of pairs. Ten phonon energies were 37% too low, largely as they leave out the ions beyond the cell.", "light": "Missed. All 16 energies were too low, by 0.45 eV on average (17%; DD-r²SCAN's missed by 12% and HISS's by 11%) and by up to 1.3 in ZnO, though changes over 0.2 eV within a host all had the right sign. Ten widths in GaN were within 11% on average, but their order was unreliable.", "cross_sections": "Missed badly. 30 of 44 got a value. The 16 that release under three times their relaxation energy were off by a median factor of 10, and by up to 10⁵. The other 14 were off by a median factor of about 6,000, and by up to 10¹⁰ or more, nearly all too low, as were all 7 at attractive centres.", "barriers": "Missed. The cross-sections' own had a value for only 11, which missed by 0.02 eV on average, or as much as their size. Of the 16 classical barriers on the curves, 8 were under 0.1 eV, and the rest were 0.12 to 2.3 eV. So a high barrier or a small cross-section here doesn't show that the real capture is slow."}, "known_error": "A random sample, of 69 levels of 25 defects, was repeated in HSE06 in a cell about twice as large, at one k-point. In gaps over 2 eV the levels moved by 0.3% of the gap on average, the relaxation energies by 1.5% of their mean and the barriers by 5% of theirs. In narrower gaps those were 1.3%, 7% and 27%, the last mostly in a few cases. Cross-sections typically moved under twofold, but at worst by over 10⁵ (in Ge). By the later, fuller set of those repeats, about one in nine distances between the minima, and one in seven Huang–Rhys factors, moved by 10% or more. Searching 26 crossings in all coordinates changed their barriers by about 20% of their mean, and lowered 5 by over 0.1 eV. In a small cell, VASP's HSE06 repeated 172 sums of the two relaxation energies to 0.3% of their mean in the wider gaps, and to 0.5% in the narrower. In one more it ended in another electronic state, and was 55% higher. A barrier that rests on an extended curve is rough. Searching 61 defects again, with three times the random moves, found a lower state at 7 of their 183 stable charges (4%).", "definitions": "Q is the mass-weighted distance along the straight line from the higher charge's minimum (x = 0) to the lower's (x = 1). A charge's relaxation energy is its energy at the other's structure above its own minimum. Its phonon energy is from the cell's curvature along Q about that minimum, and its Huang–Rhys factor counts the phonons in its relaxation. A barrier on the curves is the least classical energy at which the two states meet, with the carrier at its band's edge. Tunnelling or a crossing off the line can make a real activation energy far lower, and a repulsive centre's field adds to it. Marcus's is (released − λ)²/4λ, for the mean relaxation energy λ, where the two are within twofold. A capture is inverted if it releases more than the final charge's relaxation energy. Light's energies are vertical ones, between the level and that band's edge. They're given where they lie in the gap and both charges keep the carrier on the defect, and don't show that it glows. A width is at half height, for a Gaussian. It takes one vibration along the line for all those in the cell, and so is narrower than they would give wherever soft and stiff ones both take part. A cross-section is for direct capture by many phonons alone, into one final structure, and is the coefficient over √(3kT/m), with the density-of-states mass. It leaves out capture through excited or hydrogen-like states, other vibrations, Auger capture and light, so a real one can be far larger. The carrier is taken to be in its band, though many oxides trap holes by themselves. A host's atom between the sites, with an empty site beside it, has sometimes just swung aside by about 1 Å, with its bonds whole. A small v is a vacancy.", "notes_with_values_in_HSE06_unless_they_name_another_method": ["Some of these results are doubtful; see the notes after them."], "band_gap_eV": {"HSE06": 7.82, "DD-r²SCAN": 10.58, "HISS": 8.97, "r²SCAN": 6.61}, "level_above_valence_band_eV": {"HSE06": 5.57, "DD-r²SCAN": 7.25, "HISS": 6.27, "r²SCAN": 4.66}, "distance_between_the_minima_u½Å": {"HSE06": 5.76, "DD-r²SCAN": 6.19, "HISS": 5.98, "r²SCAN": 5.77}, "longest_move_of_an_atom_Å": {"HSE06": 0.77, "DD-r²SCAN": 0.79, "HISS": 0.77, "r²SCAN": 0.78}, "part_of_each_relaxation_energy_from_ions_beyond_the_cell_eV": 0.33, "states": [{"charge": 0, "net_spin_μB": 0, "structure_in_HSE06": "One O lies between the sites, with 1 C at 1.21 Å, 3 Si at 2.46 to 2.84 Å, 6 O at 2.48 to 3.00 Å and 1 Sn at 2.95 Å. One Sn lies 0.55 Å from a 4-fold site of Si, with 2 O at 1.96 to 1.97 Å, 1 C at 2.16 Å and 1 Si at 2.57 Å. One C lies 0.44 Å from a 2-fold site of O, with 1 O at 1.21 Å, 1 Si at 1.87 Å and 1 Sn at 2.16 Å. A 2-fold site of O is empty, 3.09 Å from the O, 1.08 Å from the Sn and 2.68 Å from the C.", "relaxation_energy_eV": {"HSE06": 1.94, "DD-r²SCAN": 2.15, "HISS": 2.07, "r²SCAN": 1.87}, "phonon_energy_meV": {"HSE06": 22, "DD-r²SCAN": 22, "HISS": 22, "r²SCAN": 22}, "Huang_Rhys_factor": {"HSE06": 75.0, "DD-r²SCAN": 85.0, "HISS": 81.0, "r²SCAN": 72.0}}, {"charge": -1, "net_spin_μB": 1, "structure_in_HSE06": "One O lies between the sites, with 1 C at 1.31 Å, 1 Si at 1.84 Å and 2 O at 2.34 to 2.36 Å. One Sn lies 0.50 Å from a 4-fold site of Si, with 2 O at 1.98 Å, 1 C at 2.07 Å and 1 Si at 2.57 Å. One C lies 0.51 Å from a 2-fold site of O, with 1 O at 1.31 Å, 1 Si at 1.82 Å and 1 Sn at 2.07 Å. A 2-fold site of O is empty, 3.14 Å from the O, 1.14 Å from the Sn and 2.67 Å from the C.", "relaxation_energy_eV": {"HSE06": 1.53, "DD-r²SCAN": 1.62, "HISS": 1.64, "r²SCAN": 1.42}, "phonon_energy_meV": {"HSE06": 38, "DD-r²SCAN": 38, "HISS": 38, "r²SCAN": 36}, "Huang_Rhys_factor": {"HSE06": 35.0, "DD-r²SCAN": 36.0, "HISS": 37.0, "r²SCAN": 32.0}}], "electron_capture": {"reaction": "C_O–Sn_Si(0) + e⁻ → C_O–Sn_Si(-1)", "centre": "neutral", "energy_released_eV": {"HSE06": 2.25, "DD-r²SCAN": 3.33, "HISS": 2.7, "r²SCAN": 1.94}, "barrier_on_the_curves_eV": {"DD-r²SCAN": "not found, as the level stops moving"}, "Marcus's_barrier_eV": {"HSE06": 0.04, "DD-r²SCAN": 0.28, "HISS": 0.1, "r²SCAN": 0.01}, "emitted_light_eV": {"HSE06": 0.72, "DD-r²SCAN": 1.7, "HISS": 1.06, "r²SCAN": 0.52}, "its_width_at_0_K_eV": {"HSE06": 0.51, "DD-r²SCAN": 0.52, "HISS": 0.52}, "absorbed_light_that_frees_the_carrier_eV": {"HSE06": 4.19, "DD-r²SCAN": 5.47, "HISS": 4.78, "r²SCAN": 3.82}, "doubts_on_the_cross_section": "With the coupling at C_O–Sn_Si(0) instead, HSE06 gives 7.8e-20 cm².", "direct_multiphonon_cross_section_at_300_K_cm²": {"HSE06": 7.6e-16, "HISS": 3e-17, "r²SCAN": 3.4e-15}, "its_range_among_the_hybrids_in_decades": 1.4, "in_HSE06": {"coupling_eV_per_u½Å": 0.024, "coupling_taken_at": "C_O–Sn_Si(-1)", "Sommerfeld_factor_at_300_K": 1.0, "coefficient_at_300_K_cm³_per_s": 1.3e-08, "cross_section_cm²": {"150 K": 8.2e-16, "450 K": 8.5e-16}, "its_activation_energy_near_300_K_eV": 0.0}}, "hole_capture": {"reaction": "C_O–Sn_Si(-1) + h⁺ → C_O–Sn_Si(0)", "centre": "attractive", "energy_released_eV": {"HSE06": 5.57, "DD-r²SCAN": 7.25, "HISS": 6.27, "r²SCAN": 4.66}, "barrier_on_the_curves_eV": {"HSE06": "over 2.5", "DD-r²SCAN": "over 2.5", "HISS": "over 2.5", "r²SCAN": "over 2.5"}, "Marcus's_barrier_eV": {"HSE06": 2.12, "DD-r²SCAN": "over 2.5", "HISS": "over 2.5", "r²SCAN": 1.38}, "emitted_light_eV": {"HSE06": 3.63, "DD-r²SCAN": 5.11, "HISS": 4.2, "r²SCAN": 2.79}, "its_width_at_0_K_eV": {"HSE06": 0.59, "DD-r²SCAN": 0.6, "HISS": 0.6, "r²SCAN": 0.58}, "absorbed_light_that_frees_the_carrier_eV": {"HSE06": 7.1, "DD-r²SCAN": 8.88, "HISS": 7.91, "r²SCAN": 6.08}, "doubts_on_the_cross_section": "An attractive centre often captures much faster through its hydrogen-like states.", "direct_multiphonon_cross_section_at_300_K_cm²": {"HSE06": "under 1e-24", "DD-r²SCAN": "under 1e-24", "HISS": "under 1e-24", "r²SCAN": "under 1e-24"}, "in_HSE06": {"coupling_eV_per_u½Å": 0.0091, "coupling_taken_at": "C_O–Sn_Si(0)", "Sommerfeld_factor_at_300_K": 63.0}}, "agreement_between_methods": {"the_level_lies": {"in the gap's upper half": "HSE06, DD-r²SCAN, HISS and r²SCAN"}, "the_lower_barrier_on_the_curves_is": {"the electron's": "HSE06, HISS and r²SCAN"}, "the_electron's_capture_is": {"inverted": "HSE06, DD-r²SCAN, HISS and r²SCAN"}, "the_hole's_capture_is": {"inverted": "HSE06, DD-r²SCAN, HISS and r²SCAN"}, "range_of_λ_among_the_hybrids_as_percent_of_its_mean": 8}, "atoms_in_HSE06": {"orbital_that_takes_the_carrier": "By Löwdin's projections at x = 0.43 and one k-point, which can make like atoms differ, it has 49% on C1 (mostly p), 27% on O1 (mostly p) and 8% on Sn1 (mostly p), and 0% on the half of the atoms that is furthest from the defect.", "bonds_and_near_distances_that_change_most_Å_from_0_to_-1": ["Si3–O1 2.838 → 1.841", "O1–C1 1.207 → 1.312", "Si3–O6 1.615 → 1.720", "Sn1–C1 2.157 → 2.065", "Si2–C1 1.873 → 1.815", "Si3–O4 1.617 → 1.667"], "columns": "atom | place at x = 0, in Å from the defect's middle | move to x = 1, in Å | moments at x = 0 and 1, in μB | Bader charges likewise", "nearest_atoms": ["O1 | 1.47 0.64 0.56 | 0.29 -0.13 -0.70 | 0.00 0.21 | -1.16 -1.35", "Sn1 | -1.01 -0.62 -0.44 | 0.09 -0.03 0.00 | 0.00 0.08 | 1.59 1.64", "C1 | 0.85 -0.39 0.64 | 0.15 -0.06 -0.33 | 0.00 0.50 | 0.06 -0.49", "Si1 | -2.35 0.94 -1.97 | 0.02 -0.04 0.05 | 0.00 0.00 | 2.67 2.57", "Si2 | 1.84 -1.42 1.85 | -0.01 0.16 -0.15 | 0.00 0.08 | 3.24 3.23", "O2 | -0.82 -2.23 -1.54 | -0.11 -0.07 0.01 | 0.00 0.01 | -1.52 -1.53", "O3 | -1.85 -1.52 1.09 | 0.04 0.02 0.02 | 0.00 0.01 | -1.51 -1.52", "O4 | 1.87 2.26 -1.39 | 0.08 0.19 -0.05 | 0.00 0.00 | -1.67 -1.67", "O5 | 3.69 0.37 -0.80 | 0.28 -0.01 -0.14 | 0.00 0.01 | -1.67 -1.66", "Si3 | 2.75 1.02 -1.95 | -0.12 -0.07 0.24 | 0.00 0.02 | 3.35 3.35", "O6 | 3.69 1.58 -3.14 | -0.16 -0.07 0.08 | 0.00 0.00 | -1.67 -1.66"]}, "curves_in_HSE06": {"columns": "x | Q in u½Å | the cell's energy in eV above its own minimum, of C_O–Sn_Si(0) | of C_O–Sn_Si(-1). Brackets mark a point that the curve leaves out, as one charge's electrons are changing their state there or before it, and a dash one that wasn't obtained.", "points": ["-1.07 | -6.14 | 2.619 | 4.633", "-0.80 | -4.60 | 1.416 | 3.331", "-0.54 | -3.08 | 0.613 | 2.377", "-0.27 | -1.56 | 0.152 | 1.692", "0.00 | 0.00 | 0.000 | 1.199", "0.14 | 0.82 | 0.039 | 0.994", "0.29 | 1.65 | 0.153 | 0.805", "0.43 | 2.47 | 0.331 | 0.619", "0.57 | 3.29 | 0.563 | 0.429", "0.71 | 4.12 | 0.841 | 0.240", "0.86 | 4.94 | 1.173 | 0.077", "1.00 | 5.76 | 1.603 | 0.000", "1.21 | 6.95 | 2.654 | 0.314", "1.27 | 7.33 | 3.210 | 0.632", "1.37 | 7.91 | 4.404 | 1.465", "1.46 | 8.40 | 5.930 | 2.681"]}, "host_crystal": {"primitive_cell_Å": ["4.9192 0.0000 0.0000", "-2.4596 4.2602 0.0000", "0.0000 0.0000 5.4160"], "supercell_matrix": [[-2, 1, 0], [-2, -3, 0], [2, 1, 2]], "nearest_image_Å": 13, "means_over_directions_in_r²SCAN": {"optical_permittivity": 2.4, "static_permittivity": 4.5, "mean_longitudinal_optical_phonon_meV": 124}, "masses_of_one_band_and_valley_in_HSE06": {"electron": {"density_of_states": 0.49, "harmonic_mean": 0.49}, "hole": {"density_of_states": 4.2, "harmonic_mean": 3.0}}}, "notes_on_the_results": {"notes_with_values_in_HSE06_unless_they_name_another_method": ["In the search for starts C_O–Sn_Si(0) had another spin within 0.1 eV, so its spin is undecided.", "In r²SCAN the search's lowest C_O–Sn_Si(0) had a net spin of 2 μB, but that method's values here are at HSE06's spin.", "This C_O–Sn_Si(-1) lies 1.06 eV above the lowest that was found at that charge, and so is metastable. The level between the two charges' lowest states is at 4.51 eV from the valence band's edge.", "In HSE06, DD-r²SCAN, HISS and r²SCAN an atom moves by over 0.6 Å, so one straight vibration describes the change only roughly.", "In DD-r²SCAN the level stops moving along the line before it reaches the conduction band. An excited state, which an extended curve may follow, or other motions could still take it there, so this doesn't show that electrons are captured slowly.", "A level that involves a strongly relaxed state can depend on the cell. "]}, "run_times": ["HSE06 relaxation and search for lower electronic states in our DFT code, 4 runs (144 atoms): 18 to 38 s each on one H100.", "HSE06 in our DFT code: both charges' relaxations, the points of both curves, and the searches for lower electronic states (144 atoms): 148 s on one H100.", "HSE06 relaxation of the perfect supercell, and band edges in the primitive cell, in our DFT code (144 atoms): 15 s on one H200.", "HSE06 electron–phonon couplings with the band edges in our DFT code (144 atoms): 110 s on one H100.", "DD-r²SCAN in our DFT code: both charges' relaxations, the points of both curves, and the searches for lower electronic states (144 atoms): 219 s on one H100.", "DD-r²SCAN relaxation of the perfect supercell, and band edges in the primitive cell, in our DFT code (144 atoms): 14 s on one H200.", "HISS in our DFT code: both charges' relaxations, the points of both curves, and the searches for lower electronic states (144 atoms): 257 s on one H100.", "HISS relaxation of the perfect supercell, and band edges in the primitive cell, in our DFT code (144 atoms): 24 s on one H200.", "r²SCAN in our DFT code: both charges' relaxations, the points of both curves, and the searches for lower electronic states (144 atoms): 758 s on 32 vCPUs (AMD EPYC 9755).", "r²SCAN relaxation of the perfect supercell, and band edges in the primitive cell, in our DFT code (144 atoms): 10 s on 32 vCPUs (AMD EPYC)."]}